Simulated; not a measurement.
{"formula": "(NH4)2NaRh(NO2)6", "space_group": "Fm-3", "property": "dielectric response", "method": {"name": "r²SCAN perturbation theory, at 0 K", "program": "dft", "known_error": "In our tests against measurements, in r²SCAN, electronic permittivities under 5, in transition metals' compounds, were typically 10% off (4 crystals), but no tested crystal was molecular or hydrogen-bonded."}, "notes": ["Harmonic stretches of bonds to H lie several per cent above the real ones.", "The indices and the reflectance, at normal incidence, hold well below the gap and above the vibrations, and the polarisability is by Clausius and Mossotti's relation.", "Tensors have x along a and y in the plane of a and b, and a Born tensor is that of the atom at its site's listed position, with a row for each direction of the field. An element's sites are numbered in the structure's order.", "The listed frequencies are harmonic, at Γ and transverse, with each degenerate set given once, and a negative one is imaginary. Stability away from Γ wasn't calculated.", "The remaining notes are on the crystal's structure and ground state.", "In our tests on compounds of Rh, Ir, Pd, Pt or Au with oxygen or a halogen, the gap in r²SCAN was typically 30 to 50% narrower than HSE06's, which may itself be too wide."], "values": {"static_permittivity": null, "electronic_permittivity": 3.0, "ionic_permittivity": null, "refractive_index": 1.73, "principal_refractive_indices": [1.732, 1.732, 1.732], "birefringence": 0.0, "reflectance_below_the_gap": 0.072, "electronic_polarisability_Å3_per_formula_unit": 27.7, "static_permittivity_tensor": null, "electronic_permittivity_tensor": [[3.0, 0, 0], [0, 3.0, 0], [0, 0, 3.0]], "born_charges_e": [{"site": "Na", "mean": 1.34}, {"site": "Rh", "mean": 0.8}, {"site": "N1", "mean": -0.47}, {"site": "N2", "mean": 1.63, "tensor": [[1.87, 0, 0], [0, 0.26, 0], [0, 0, 2.77]]}, {"site": "H", "mean": 0.44, "tensor": [[0.44, 0.13, 0.18], [0.18, 0.44, 0.13], [0.13, 0.18, 0.44]]}, {"site": "O", "mean": -1.21, "tensor": [[-0.48, 0, 0], [0, -1.62, 0.65], [0, 0.47, -1.52]]}], "infrared_active_frequencies_cm-1": [-271, 97, 123, 151, 174, 267, 387, 655, 841, 1347, 1416, 1441, 3505], "permittivity_that_each_adds": null, "other_optical_frequencies_cm-1": [-274, 73, 85, 105, 136, 170, 175, 262, 284, 296, 539, 834, 854, 1340, 1376, 1422, 1470, 1667, 1693, 3409, 3409, 3502], "highest_polar_longitudinal_frequency_cm-1": 3516}, "measured": ["Measured: refractive index 1.68."], "structure": {"cell": {"a": 10.509}, "sites": [["Na", "4a", 0, 0, 0], ["Rh", "4b", 0.5, 0.5, 0.5], ["N", "8c", 0.25, 0.25, 0.25], ["N", "24e", 0.3039, 0, 0], ["H", "32f", 0.306, 0.306, 0.306], ["O", "48h", 0, 0.1018, 0.2451]], "relaxed_in": "r²SCAN", "starting_structure": "a calculated one from the Materials Project"}, "ground_state": {"method": "r²SCAN", "program": "dft", "energy_above_hull_meV_per_atom": 185, "magnetic_order": "none"}, "notes_on_the_results": {"notes": ["The static permittivity is too unsure to count as a result. A vibration at Γ is imaginary, at 274i cm⁻¹, so in r²SCAN the crystal would distort, unless zero-point motion or heat holds it. The ions' response holds only at a minimum. Moving the atoms along the vibration at 274i cm⁻¹ would lower the space group to R-3 or C2/m, or further, depending on how its components are combined. From the electrons and the real vibrations alone, the static permittivity would be 6.98. That leaves out a polar vibration that came out imaginary or at zero, so a real crystal's value may be far higher for a field along that vibration's dipole.", "The lowest optical vibration's kinetic energy is 98% H, and the highest one's 92% H.", "The structure's symmetry forbids piezoelectricity."]}, "run_times": {"this_property": ["r²SCAN DFPT Γ-point phonons, permittivity and Born charges with their ground state (30 atoms, 3×3×3 k-mesh, further k-points of its own for the field's response): 22 s on 16 vCPUs (Intel Xeon)."]}}